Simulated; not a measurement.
{"material": "amorphous SiO₂/largely crystalline HfO₂ with an oxide layer of 75% Th and 25% B", "family": "dipole layers between amorphous silica and largely crystalline hafnia", "design": {"dopant": "B", "codopant": "Th", "share": 75}, "added_cations_1e14_per_cm2": {"B": 1.81, "Th": 5.44}, "method": "Learned potentials made this structure. NEP89 quenched the two films, and PET-MAD relaxed them, and then, with every mass set to 25 u, melted the middle of the stack at 5000 K, held it at 3200 K for 4.5 ps, cooled it to 1400 K in 9 ps and then to 100 K, and relaxed it. r²SCAN at 500 eV (PAW, Γ point, dipole correction) then relaxed it for up to 12 steps, towards 0.12 eV/Å. Atoms tagged 0 stayed where the potentials put them, and those tagged 2 moved as one body. The undoped stacks' and crystalline oxides' values were calculated beforehand in the DFT code, with the same PAW files. A threshold shift is the vacuum step of a blank, which is the same stack with a layer of HfO₂, less this stack's.", "check_against_measurements": "This method missed its check: for six elements, differences between mean shifts were 0.32 V off, where 0.25 was allowed and predicting no change gives 0.44. That supports a large change's direction, and not its size. The other quantities are unchecked. No measured shift was compared for B. No measured shift was compared for Th.", "limits": "There is no silicon channel, gate metal or fixed charge, and the layer was put at the interface by hand. The potentials have no explicit long-range electrostatics. PET-MAD's energies favour large dipoles more than r²SCAN's do, so it probably exaggerates differences between layers. The slab's free faces can set its gap. The melt's height is fixed by an assumed volume for each oxide, which the added thickness mostly repeats.", "note": "This is one small glass. Its step scatters from glass to glass by 0.6 to 1.2 V, depending on the layer, so only the mean of many is a prediction. A state's shares are as the DFT code divides it among the atoms, and another division would give other shares.", "zero_of_the_shifts": "The blank only adds HfO₂ to HfO₂, which should shift nothing, yet its vacuum step lies 0.26 ± 0.05 V from that of the stack with no layer, for an unknown cause. So the zero of these shifts is unsure by about that much, and those from the blank were mostly more negative than the measured ones.", "threshold_shift_of_all_cells_V": {"mean": -0.376, "standard_error": 0.064, "cells": 128, "mean_from_the_stack_with_no_layer": -0.111}, "r2SCAN": {"vacuum_step_hafnia_less_silica_eV": -2.282, "slab_gap_eV": 3.439, "highest_filled_state_shares": {"Si": 0.04, "O": 0.94, "Hf": 0.0, "Th": 0.02, "B": 0.01}, "lowest_empty_state_shares": {"Si": 0.0, "O": 0.4, "Hf": 0.6, "Th": 0.0, "B": 0.0}, "threshold_shift_V": 0.2, "largest_force_left_eV_per_angstrom": 0.093, "dopants": {"B": {"effective_coordination_number": 2.95, "oxygen_bond_angstrom": 1.375, "share_of_its_oxygens_on_Si": 0.0, "share_of_its_oxygens_on_Hf": 0.67}, "Th": {"effective_coordination_number": 5.63, "oxygen_bond_angstrom": 2.326, "share_of_its_oxygens_on_Si": 0.47, "share_of_its_oxygens_on_Hf": 0.66}}, "Si_O_Si_bridges": 40, "oxygens_on_one_Si": 16, "O_O_bonds": 0}, "structure_from_the_learned_potentials": {"cell_angstrom": [10.5, 10.5, 29.0], "elements": "Si Si Si O O Si O Si O O O O O Si O Si O Si O O O Si O O Si O O O O O Si Si Si O Si Si O Si O O O O Si O Si O O O O O Si Si O O O Si Si O O O Si O O Si O O O O O O O O Hf O O O Hf O O O O O O O O O O O Hf Hf O O O O Hf O Hf Hf Hf Hf Hf O O O O Hf O Hf O Hf Hf O O O O Hf O O Hf O Hf Hf Hf O O Hf Hf O Hf Hf O O O O Hf O O O O O O O O O Th O Th O O Th O O O O O Th O O O Th Th B O B O O O", "tags": "10000010011110101010001000001111110011000001101000111111111011110110100012221221221222211111122111212121121212221121112221122111221221211122122111111111111111111111111", "positions_angstrom": [[4.877, 5.784, 11.648], [4.351, 6.326, 8.695], [2.448, 8.462, 7.846], [2.838, 4.144, 6.006], [7.627, 9.33, 5.148], [5.653, 1.527, 7.596], [5.017, 0.889, 8.933], [7.677, 0.293, 5.843], [6.146, 0.677, 6.276], [2.3, 3.324, 13.811], [7.927, 8.085, 12.823], [4.155, 6.38, 10.311], [5.855, 9.604, 12.226], [7.079, 5.138, 5.948], [8.123, 10.061, 11.088], [1.261, 4.443, 6.256], [1.234, 9.638, 14.33], [0.442, 7.311, 6.197], [3.642, 10.18, 10.799], [1.574, 8.473, 6.463], [0.241, 3.421, 5.455], [9.214, 2.897, 5.771], [7.067, 2.442, 13.824], [8.537, 1.519, 5.112], [8.112, 7.9, 5.778], [5.745, 7.101, 8.537], [7.882, 7.853, 7.399], [10.353, 6.924, 7.648], [0.237, 5.475, 9.992], [7.988, 0.001, 13.751], [0.726, 8.821, 10.569], [9.338, 0.606, 10.935], [6.904, 7.168, 13.708], [0.282, 10.382, 10.856], [7.291, 6.694, 8.388], [4.309, 4.074, 6.685], [9.408, 7.304, 15.877], [7.439, 9.571, 12.463], [3.362, 9.729, 8.194], [4.557, 2.524, 6.997], [8.149, 4.062, 5.387], [8.451, 0.153, 7.26], [8.473, 1.536, 8.129], [9.916, 8.033, 10.136], [3.504, 0.397, 9.316], [7.405, 5.312, 7.54], [1.657, 8.484, 9.293], [3.285, 7.091, 7.76], [7.002, 2.208, 8.199], [9.685, 7.836, 5.344], [8.791, 5.819, 15.457], [8.461, 1.62, 13.616], [8.311, 6.389, 9.558], [5.698, 4.427, 11.392], [3.493, 8.851, 13.143], [1.942, 8.444, 13.441], [4.276, 9.997, 12.284], [9.234, 1.472, 9.564], [1.745, 8.559, 16.609], [4.376, 4.826, 8.119], [1.172, 9.958, 15.944], [5.731, 6.748, 12.666], [2.423, 3.172, 17.82], [9.93, 6.648, 9.267], [0.984, 4.418, 7.876], [2.368, 1.527, 9.241], [1.276, 8.29, 11.987], [9.368, 2.627, 7.369], [1.808, 7.041, 14.283], [7.318, 6.586, 5.214], [1.026, 5.926, 5.618], [5.529, 4.662, 5.759], [3.013, 9.976, 20.058], [3.713, 6.411, 22.066], [6.2, 1.164, 23.825], [3.713, 9.91, 22.067], [6.325, 2.984, 19.777], [6.242, 6.411, 21.868], [0.995, 6.407, 21.889], [4.951, 4.686, 20.234], [6.199, 4.662, 23.822], [3.4, 1.157, 23.885], [5.001, 3.062, 18.196], [8.64, 8.158, 23.888], [0.954, 4.657, 23.845], [6.2, 8.167, 23.818], [8.969, 2.904, 22.073], [7.733, 3.024, 18.256], [6.575, 9.833, 19.709], [3.377, 5.437, 14.519], [5.01, 8.297, 20.172], [10.229, 4.616, 20.189], [5.25, 6.124, 18.15], [6.242, 9.918, 21.864], [2.251, 6.408, 23.468], [2.089, 4.947, 15.967], [1.2, 6.494, 19.711], [8.958, 4.736, 18.55], [10.087, 1.156, 22.368], [8.911, 1.27, 18.512], [7.492, 9.909, 23.453], [3.63, 10.023, 18.155], [0.996, 9.909, 21.887], [4.265, 6.837, 15.465], [2.264, 4.69, 19.949], [2.251, 2.906, 23.468], [7.436, 4.72, 19.958], [10.084, 4.655, 22.371], [8.232, 6.757, 18.745], [7.492, 6.408, 23.455], [2.251, 9.908, 23.469], [8.969, 9.906, 22.071], [9.996, 7.774, 20.115], [10.263, 2.987, 17.944], [6.244, 2.907, 21.865], [1.068, 2.905, 19.653], [10.144, 1.475, 20.118], [7.764, 5.864, 14.205], [7.492, 2.905, 23.454], [3.4, 8.158, 23.884], [4.831, 4.66, 22.349], [3.687, 4.74, 18.56], [6.353, 6.477, 19.797], [0.997, 2.902, 21.886], [3.715, 2.909, 22.069], [0.969, 6.625, 16.289], [3.571, 1.456, 17.601], [10.183, 10.272, 16.471], [4.83, 8.162, 22.347], [4.832, 1.16, 22.348], [8.468, 9.819, 18.593], [0.956, 8.159, 23.845], [8.638, 4.655, 23.886], [2.607, 6.432, 18.017], [10.085, 8.158, 22.37], [10.224, 5.068, 15.264], [2.266, 1.25, 19.553], [2.16, 8.235, 19.904], [0.956, 1.16, 23.845], [8.642, 1.154, 23.887], [7.62, 8.158, 20.39], [8.97, 6.408, 22.076], [3.398, 4.66, 23.883], [4.89, 0.82, 20.173], [1.102, 3.398, 9.779], [4.227, 0.889, 13.066], [4.254, 8.016, 17.215], [9.548, 2.131, 14.69], [4.89, 1.43, 16.172], [8.029, 9.335, 16.31], [3.618, 5.33, 12.572], [2.013, 0.867, 16.277], [4.863, 4.059, 14.832], [6.194, 9.067, 17.825], [7.765, 1.05, 16.637], [6.524, 2.885, 16.116], [6.584, 8.074, 15.023], [9.118, 1.663, 12.134], [7.388, 1.223, 19.876], [0.831, 3.012, 15.676], [4.802, 2.937, 12.794], [1.888, 3.261, 12.452], [0.112, 5.962, 18.0], [8.718, 7.657, 19.697], [0.639, 3.421, 12.02], [8.049, 4.968, 16.629], [2.868, 3.035, 11.49]]}, "structure_after_r2SCAN": {"cell_angstrom": [10.5, 10.5, 29.0], "elements": "Si Si Si O O Si O Si O O O O O Si O Si O Si O O O Si O O Si O O O O O Si Si Si O Si Si O Si O O O O Si O Si O O O O O Si Si O O O Si Si O O O Si O O Si O O O O O O O O Hf O O O Hf O O O O O O O O O O O Hf Hf O O O O Hf O Hf Hf Hf Hf Hf O O O O Hf O Hf O Hf Hf O O O O Hf O O Hf O Hf Hf Hf O O Hf Hf O Hf Hf O O O O Hf O O O O O O O O O Th O Th O O Th O O O O O Th O O O Th Th B O B O O O", "tags": "10000010011110101010001000001111110011000001101000111111111011110110100012221221221222211111122111212121121212221121112221122111221221211122122111111111111111111111111", "positions_angstrom": [[4.774, 5.741, 11.548], [4.351, 6.326, 8.695], [2.448, 8.462, 7.846], [2.838, 4.144, 6.006], [7.627, 9.33, 5.148], [5.653, 1.527, 7.596], [4.988, 0.916, 8.944], [7.677, 0.293, 5.843], [6.146, 0.677, 6.276], [2.137, 3.284, 13.759], [7.857, 8.012, 12.588], [4.04, 6.414, 10.276], [5.733, 9.526, 12.118], [7.079, 5.138, 5.948], [8.002, 10.065, 10.954], [1.261, 4.443, 6.256], [1.04, 9.53, 14.219], [0.442, 7.311, 6.197], [3.533, 10.228, 10.787], [1.574, 8.473, 6.463], [0.241, 3.421, 5.455], [9.214, 2.897, 5.771], [6.892, 2.326, 13.714], [8.537, 1.519, 5.112], [8.112, 7.9, 5.778], [5.745, 7.101, 8.537], [7.882, 7.853, 7.399], [10.353, 6.924, 7.648], [0.221, 5.483, 9.998], [7.844, -0.107, 13.631], [0.668, 8.799, 10.519], [9.268, 0.56, 10.903], [6.876, 7.068, 13.485], [0.216, 10.349, 10.864], [7.291, 6.694, 8.388], [4.309, 4.074, 6.685], [9.224, 7.149, 15.725], [7.323, 9.499, 12.31], [3.362, 9.729, 8.194], [4.557, 2.524, 6.997], [8.149, 4.062, 5.387], [8.451, 0.153, 7.26], [8.473, 1.536, 8.129], [9.848, 8.065, 10.042], [3.455, 0.42, 9.286], [7.405, 5.312, 7.54], [1.64, 8.49, 9.279], [3.285, 7.091, 7.76], [7.002, 2.208, 8.199], [9.685, 7.836, 5.344], [8.658, 5.665, 15.242], [8.296, 1.511, 13.554], [8.298, 6.354, 9.556], [5.571, 4.39, 11.2], [3.36, 8.811, 13.104], [1.815, 8.348, 13.37], [4.166, 9.955, 12.259], [9.239, 1.481, 9.558], [1.479, 8.444, 16.49], [4.376, 4.826, 8.119], [0.905, 9.838, 15.827], [5.65, 6.7, 12.511], [2.08, 2.988, 17.713], [9.91, 6.638, 9.249], [0.984, 4.418, 7.876], [2.309, 1.53, 9.163], [1.179, 8.187, 11.913], [9.368, 2.627, 7.369], [1.692, 6.939, 14.213], [7.318, 6.586, 5.214], [1.026, 5.926, 5.618], [5.529, 4.662, 5.759], [2.553, 9.824, 19.928], [3.294, 6.286, 21.899], [5.781, 1.04, 23.658], [3.294, 9.786, 21.9], [5.968, 2.927, 19.608], [5.823, 6.286, 21.701], [0.576, 6.282, 21.722], [4.557, 4.579, 20.069], [5.78, 4.537, 23.655], [2.981, 1.032, 23.719], [4.655, 2.976, 18.043], [8.22, 8.034, 23.721], [0.535, 4.533, 23.678], [5.781, 8.042, 23.651], [8.55, 2.779, 21.906], [7.385, 2.942, 18.1], [6.198, 9.72, 19.562], [3.235, 5.301, 14.433], [4.619, 8.151, 20.011], [9.834, 4.5, 20.031], [4.88, 5.988, 17.988], [5.822, 9.793, 21.697], [1.832, 6.283, 23.302], [1.997, 4.837, 15.966], [0.811, 6.354, 19.57], [8.606, 4.65, 18.359], [9.668, 1.031, 22.201], [8.537, 1.161, 18.367], [7.073, 9.784, 23.286], [3.228, 9.844, 18.059], [0.577, 9.784, 21.72], [4.16, 6.699, 15.336], [1.884, 4.559, 19.774], [1.832, 2.782, 23.301], [7.074, 4.645, 19.789], [9.665, 4.531, 22.204], [7.849, 6.677, 18.522], [7.073, 6.284, 23.288], [1.832, 9.783, 23.302], [8.55, 9.782, 21.904], [9.591, 7.63, 19.958], [9.925, 2.85, 17.796], [5.825, 2.782, 21.698], [0.686, 2.774, 19.499], [9.735, 1.369, 19.995], [7.722, 5.745, 13.932], [7.073, 2.78, 23.287], [2.98, 8.033, 23.718], [4.412, 4.536, 22.182], [3.28, 4.624, 18.355], [5.956, 6.363, 19.63], [0.578, 2.777, 21.719], [3.296, 2.784, 21.902], [0.772, 6.5, 16.18], [3.284, 1.291, 17.571], [9.908, 10.091, 16.35], [4.411, 8.037, 22.18], [4.413, 1.036, 22.181], [8.141, 9.697, 18.524], [0.536, 8.035, 23.678], [8.219, 4.53, 23.719], [2.26, 6.385, 17.913], [9.666, 8.034, 22.204], [10.116, 4.944, 15.1], [1.828, 1.099, 19.448], [1.733, 8.083, 19.842], [0.537, 1.035, 23.678], [8.223, 1.03, 23.72], [7.226, 8.023, 20.232], [8.55, 6.283, 21.909], [2.979, 4.535, 23.716], [4.459, 0.686, 19.986], [0.931, 3.344, 9.736], [4.172, 0.832, 13.076], [3.95, 7.914, 17.07], [9.343, 2.005, 14.67], [4.61, 1.191, 16.176], [7.802, 9.131, 16.248], [3.549, 5.246, 12.491], [1.734, 0.733, 16.19], [4.712, 3.889, 14.69], [5.865, 8.944, 17.683], [7.483, 0.884, 16.525], [6.222, 2.686, 15.979], [6.539, 7.936, 14.814], [9.014, 1.594, 12.106], [6.96, 1.124, 19.682], [0.653, 2.902, 15.581], [4.674, 2.874, 12.563], [1.702, 3.213, 12.418], [-0.212, 5.822, 17.841], [8.321, 7.552, 19.509], [0.449, 3.357, 12.009], [7.864, 4.809, 16.379], [2.673, 2.991, 11.439]]}, "run_times": ["melt and quench of 2 cells with the learned potential PET-MAD, 64 runs (167 atoms): 2,367 to 5,486 s each on 4 vCPUs (AMD EPYC, Intel Xeon).", "r²SCAN relaxation, 128 runs (167 atoms): 151 to 1,305 s each on 16 vCPUs (AMD EPYC, Intel Xeon).", "HSE06 single point, 4 runs (167 atoms): 779 to 1,494 s each on 16 vCPUs (AMD EPYC, Intel Xeon)."]}